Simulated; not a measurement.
{"formula": "CsCdIn2Cl5", "space_group": "I4/mcm", "property": "relaxed structure and formation energy", "method": {"name": "r²SCAN+rVV10", "program": "dft"}, "notes": ["A learned potential took the relaxation's first steps, and DFT finished it. No distortion of lower symmetry was looked for, except any that an order of spins or orbitals brings, so the crystal may be unstable against one.", "The hull is built from a list of measured and predicted phases of these elements, in the same method. Most of those were relaxed by a learned potential and then loosely by DFT, which in a few left the potential's cell as it was.", "A label such as Cl1 counts that element's sites, in the structure's order.", "The formation energy is relative to bcc Cs, hcp Cd, fcc In and Cl₂ molecules.", "Our list of phases has no other structure of this formula, so none was compared.", "The gap of a halide in r²SCAN+rVV10 is typically 25 to 35% too narrow, by our tests."], "structure": {"cell": {"a": 8.376, "c": 15.13}, "sites": [["Cs", "4a", 0, 0, 0.25], ["Cd", "4b", 0, 0.5, 0.25], ["In", "8h", 0.1623, 0.6623, 0], ["Cl", "4c", 0, 0, 0], ["Cl", "16l", 0.1625, 0.6625, 0.3528]], "relaxed_in": "r²SCAN+rVV10", "before_relaxation": {"source": "a calculated one from the Alexandria database", "space_group": "I4/mcm", "cell": {"a": 8.703, "c": 15.473}, "sites": [["Cs", "4a", 0, 0, 0.25], ["Cd", "4b", 0, 0.5, 0.25], ["In", "8h", 0.1748, 0.6748, 0], ["Cl", "4c", 0, 0, 0], ["Cl", "16l", 0.1572, 0.6572, 0.3522]]}}, "values": {"formation_energy_eV_per_atom": -1.434, "energy_above_hull_meV_per_atom": 53, "cohesive_energy_eV_per_atom": 2.99, "band_gap_eV": 2.21, "gap_is_direct": true, "least_direct_gap_eV": 2.21, "density_g_per_cm3": 4.08, "volume_Å3_per_atom": 29.49, "magnetic_order": "none", "dimensions_of_bonding": 3, "is_polar": false, "nearest_neighbours_Å": {"Cd–Cl": 2.47, "In–Cl": 3.04, "Cs–Cl": 3.5}, "neighbours": {"Cs": "10 Cl (8 at 3.50 and 2 at 3.78 Å)", "Cd": "4 Cl at 2.47 Å [CdCl₄ tetrahedron, angles 102 to 113°]", "In": "8 Cl (2 at 3.04, 2 at 3.14 and 4 at 3.52 Å)", "Cl1": "4 In at 3.14 Å and 2 Cs at 3.78 Å", "Cl2": "1 Cd at 2.47 Å, 3 In (1 at 3.04 and 2 at 3.52 Å) and 2 Cs at 3.50 Å"}, "shortest_distances_of_other_pairs_Å": {"In–In": 3.85}, "lowest_mixture_of_other_formulas": [{"formula": "CdInCl3", "space_group": "Pnma", "share_of_atoms": 0.37, "formation_energy_eV_per_atom": -1.271, "structure_is_by_analogy": true}, {"formula": "Cs3In2Cl9", "space_group": "R-3c", "share_of_atoms": 0.346, "formation_energy_eV_per_atom": -1.942, "structure_is_from": "the Materials Project"}, {"formula": "CsCdCl3", "space_group": "P6_3/mmc", "share_of_atoms": 0.185, "formation_energy_eV_per_atom": -1.864, "structure_is_from": "the Materials Project"}, {"formula": "In", "share_of_atoms": 0.099}], "energy_above_that_mixture_meV_per_atom": 53}, "notes_on_the_results": {"notes": ["Through its 4 Cl, Cd shares edges with 4 In, and corners with 4 In. Through its 8 Cl, In shares faces with 5 In, edges with 2 Cd, and corners with 2 Cd and 2 In. That count leaves out Cs.", "No moments survive from a start with parallel spins.", "The band gap is direct, at the zone-boundary point k = (0, 0, 1). Here k is in the reciprocal axes of the conventional cell."], "on_the_method": {"known_error": "On compounds with a large volume per atom in our tests, it missed measured formation enthalpies by 0.06 eV per atom and volumes by 1.7% on average. Its competing phases and elements may have used any of our builds. Put on one zero, their energies agreed within 0.13 meV per atom in nine of ten, but about one magnetic run in fifty ended in another state."}}, "run_times": {"relaxation_and_ground_state": ["The learned potential PET-MAD, first guess at the structure, which DFT may not use (18 atoms): 14 s on 4 vCPUs (AMD EPYC).", "r²SCAN+rVV10 single point (18 atoms, 16 k-points, spin-polarised): 22 s on 4 vCPUs (Intel Xeon).", "r²SCAN+rVV10 relaxation (18 atoms, 16 k-points, 7 steps): 26 s on 4 vCPUs (Intel Xeon).", "r²SCAN+rVV10 relaxation (18 atoms, 75 k-points, 2 steps): 5 s on 16 vCPUs (AMD EPYC).", "r²SCAN+rVV10 single point with band energies (18 atoms, 16 k-points, bands at 38 k-points): 15 s on 16 vCPUs (Intel Xeon).", "r²SCAN+rVV10 single point with band energies, 2 runs (18 atoms, 16 k-points): 17 s (bands at 6 k-points) and 21 s (bands at 11 k-points) on 4 vCPUs (Intel Xeon).", "Together these used 12 vCPU-minutes."]}}